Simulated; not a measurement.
{"formula": "Ba2FeSbS5", "space_group": "Pnma", "property": "phonon spectrum", "method": {"name": "harmonic phonons by finite displacements in r²SCAN+rVV10", "program": "The DFT code for the forces and phonopy 4.13 for the interpolation, with our own scripts for the force constants and sums", "known_error": "In our tests of r²SCAN on magnetic insulators, mostly with a U, the highest optical frequency at Γ, without any longitudinal shift, was typically 1% from the measured one and at worst 35% (17 crystals), and the entropy, which lacks the spins' part, up to 22% too low (4)."}, "notes": ["The force constants are from frozen waves at 8 distinct wavevectors, on a superlattice that is at least 17 Å across.", "Its magnetic state has less symmetry than its space group, as has any distortion that comes with it, which can split modes, and where it makes two kinds of one named point, the softer is listed.", "The LO–TO splitting is from Born charges and ε∞ found by perturbation theory with PBEsol+U, on the crystal as relaxed in PBEsol+U, with a U of 3.5 eV on Fe, so the longitudinal modes and the highest frequency are less sure than the rest.", "The optical frequencies at Γ are without the shift of the longitudinal modes.", "The sums over the modes are given whether or not the crystal survives to each temperature, and leave out anharmonicity, thermal expansion and the spins' part.", "An instability between the calculated wavevectors could be missed, as could a weak one to a uniform strain.", "The Debye temperature is that of a Debye spectrum with the same mean frequency, and can lie far from the usual one, which rests on the sound waves.", "The dispersion's lines are in the reciprocal axes of the conventional cell, and run from Γ up to the wave that doubles the primitive cell. A point with * is interpolated, which is least sure for the lowest branches, and can make a real mode imaginary. At ζ = 0 the longitudinal modes have their shift for that direction. The moments make some equivalent directions unlike. Each line is only one of those, and its indices don't say which. Only the lowest and the highest modes are listed, and … stands for the rest.", "Wavevectors q are in the reciprocal axes of the conventional cell.", "The values leave out spin–orbit coupling.", "The remaining notes are on the crystal's structure and ground state.", "Without a U, the gap in r²SCAN+rVV10 of a compound with moments on an open d shell can be several times too narrow.", "r²SCAN+rVV10 can choose the wrong magnetic order, or give one to a crystal that really has none."], "structure": {"cell": {"a": 12.097, "b": 8.847, "c": 8.906}, "sites": [["Ba", "8d", 0.1768, 0.0075, 0.12], ["Fe", "4c", 0.4051, 0.25, 0.3282], ["Sb", "4c", 0.4781, 0.25, 0.9792], ["S", "4c", 0.0063, 0.25, 0.9665], ["S", "4c", 0.2256, 0.25, 0.3841], ["S", "4c", 0.2893, 0.25, 0.8815], ["S", "8d", 0.0543, 0.5489, 0.678]], "relaxed_in": "r²SCAN+rVV10", "starting_structure": "a measured one from the Crystallography Open Database"}, "values": {"has_imaginary_modes": false, "highest_frequency_cm-1": 402, "optical_frequencies_at_gamma_cm-1": [48, 50, 53, 55, 57, 60, 61, 64, 64, 64, 68, 68, 69, 70, 72, 72, 73, 77, 77, 78, 78, 81, 86, 86, 86, 89, 91, 93, 94, 96, 101, 102, 104, 112, 114, 116, 116, 118, 119, 119, 125, 137, 138, 138, 140, 142, 142, 143, 145, 145, 147, 148, 152, 156, 158, 161, 164, 165, 166, 168, 168, 169, 169, 171, 178, 188, 190, 192, 194, 196, 197, 198, 200, 206, 206, 216, 221, 229, 230, 249, 251, 254, 259, 264, 268, 309, 310, 312, 315, 331, 331, 332, 332, 340, 341, 342, 342, 363, 365, 368, 381, 391, 392, 392, 393], "highest_longitudinal_frequency_at_gamma_cm-1": 402, "frequencies_at_zone_boundary_cm-1": {"q = (1/2, 0, 0)": [27, 27, 28, 28, 52, 52, 60, 60, 61, 61, 63, 63, 68, 68, 68, 68, 69, 69, 73, 73, 77, 77, 78, 78, 79, 79, 88, 88, 89, 89, 93, 94, 99, 99, 107, 107, 111, 111, 112, 113, 123, 123, 123, 123, 136, 136, 140, 140, 143, 143, 144, 144, 147, 147, 149, 149, 157, 158, 163, 163, 167, 167, 168, 168, 170, 170, 175, 175, 188, 188, 192, 192, 199, 199, 203, 203, 207, 207, 219, 219, 230, 230, 250, 250, 256, 256, 267, 267, 312, 312, 321, 321, 331, 331, 332, 332, 341, 341, 342, 342, 366, 366, 378, 378, 391, 392, 397, 397], "q = (0, 1/2, 0)": [34, 35, 46, 46, 55, 55, 58, 58, 64, 65, 67, 67, 69, 69, 71, 71, 71, 71, 72, 72, 77, 77, 78, 78, 84, 84, 85, 85, 88, 88, 89, 89, 94, 94, 102, 102, 111, 111, 116, 116, 120, 120, 129, 129, 137, 137, 141, 142, 142, 142, 144, 144, 146, 146, 148, 148, 162, 163, 164, 164, 167, 167, 167, 167, 170, 170, 175, 175, 190, 190, 194, 194, 196, 196, 204, 205, 209, 209, 210, 211, 240, 240, 247, 247, 261, 261, 264, 264, 310, 310, 310, 311, 333, 333, 335, 335, 343, 343, 347, 347, 364, 364, 372, 372, 391, 391, 392, 392], "q = (0, 0, 1/2)": [36, 36, 44, 44, 52, 52, 55, 55, 61, 61, 63, 63, 67, 67, 68, 68, 70, 70, 71, 71, 71, 71, 75, 75, 76, 76, 88, 88, 93, 93, 95, 95, 102, 102, 108, 108, 112, 112, 114, 114, 118, 118, 121, 121, 137, 137, 140, 140, 141, 141, 143, 143, 150, 150, 151, 151, 161, 161, 162, 162, 162, 163, 167, 168, 171, 171, 173, 174, 189, 189, 194, 194, 200, 200, 200, 200, 206, 206, 216, 217, 235, 235, 247, 247, 256, 256, 280, 280, 310, 310, 313, 313, 331, 331, 334, 334, 340, 341, 342, 342, 364, 364, 373, 373, 392, 392, 400, 400], "q = (0, 1/2, 1/2)": [36, 36, 38, 38, 52, 53, 59, 59, 59, 60, 64, 65, 66, 66, 67, 67, 70, 70, 74, 74, 78, 78, 78, 79, 84, 84, 88, 89, 89, 89, 96, 96, 98, 98, 100, 100, 110, 110, 117, 117, 118, 119, 124, 124, 137, 137, 138, 138, 140, 140, 145, 145, 150, 150, 150, 150, 162, 162, 162, 162, 164, 164, 164, 165, 174, 175, 176, 176, 188, 188, 197, 198, 201, 201, 203, 204, 207, 208, 211, 211, 239, 240, 241, 242, 264, 265, 265, 265, 310, 310, 311, 311, 332, 333, 334, 334, 343, 343, 344, 344, 363, 364, 372, 372, 392, 393, 393, 393], "q = (1/2, 1/2, 1/2)": [44, 44, 45, 45, 56, 56, 56, 56, 59, 59, 59, 59, 63, 63, 63, 63, 73, 73, 73, 73, 81, 81, 82, 82, 85, 85, 85, 85, 92, 92, 92, 92, 97, 97, 97, 97, 114, 114, 114, 114, 122, 122, 122, 122, 138, 139, 139, 139, 140, 140, 140, 141, 150, 150, 150, 150, 163, 163, 163, 163, 165, 165, 166, 166, 174, 174, 174, 174, 191, 191, 191, 191, 201, 201, 201, 201, 211, 211, 212, 212, 240, 240, 241, 241, 264, 264, 264, 265, 312, 312, 312, 312, 332, 333, 333, 334, 343, 343, 344, 344, 368, 368, 369, 369, 393, 393, 393, 394], "q = (1/2, 0, 1/2)": [46, 46, 46, 47, 48, 48, 50, 50, 64, 64, 66, 66, 66, 66, 67, 67, 71, 71, 71, 71, 72, 72, 75, 75, 77, 77, 90, 90, 91, 91, 92, 92, 100, 100, 106, 107, 112, 112, 115, 115, 118, 118, 122, 122, 139, 139, 139, 139, 140, 140, 143, 144, 149, 149, 151, 152, 161, 161, 163, 163, 165, 165, 166, 166, 171, 171, 171, 172, 192, 192, 195, 195, 196, 196, 198, 198, 208, 208, 217, 218, 235, 235, 247, 247, 257, 257, 274, 275, 313, 313, 316, 316, 331, 331, 333, 334, 340, 341, 342, 342, 366, 366, 372, 372, 392, 392, 400, 400], "q = (1/2, 1/2, 0)": [46, 46, 46, 46, 53, 53, 53, 54, 64, 64, 64, 65, 70, 70, 70, 70, 76, 76, 77, 77, 79, 79, 79, 79, 82, 83, 83, 83, 88, 88, 88, 88, 93, 94, 94, 94, 114, 114, 114, 115, 126, 126, 126, 126, 140, 140, 140, 140, 142, 142, 142, 142, 146, 146, 146, 146, 164, 164, 164, 164, 168, 169, 169, 169, 171, 171, 171, 172, 189, 189, 189, 190, 201, 201, 202, 202, 210, 210, 210, 210, 243, 243, 243, 243, 261, 261, 263, 263, 312, 312, 312, 312, 334, 334, 334, 334, 344, 344, 344, 345, 369, 369, 369, 369, 392, 392, 393, 393]}, "dispersion_cm-1": {"(ζ, 0, 0)": {"ζ = 0": [0, 0, 0, 48, 50, 53, 55, 57, 60, 61, 64, 64, 65, 68, 68, 69, 70, "…", 381, 391, 392, 393, 397], "ζ = 1/4*": [13, 14, 27, 40, 42, 57, 59, 60, 61, 63, 63, 64, 65, 67, 68, "…", 380, 391, 392, 395, 397], "ζ = 1/2": [27, 27, 28, 28, 52, 52, 60, 60, 61, 61, 63, 63, 68, 68, 68, 68, 69, 69, 73, 73, 77, 77, "…", 378, 378, 391, 392, 397, 397]}, "(0, ζ, 0)": {"ζ = 0": [0, 0, 0, 48, 50, 53, 55, 57, 60, 61, 64, 64, 65, 68, 69, 69, 70, "…", 381, 391, 391, 392, 393], "ζ = 1/4*": [18, 25, 36, 48, 52, 53, 56, 57, 61, 64, 64, 66, 66, 68, 68, "…", 378, 391, 391, 392, 393], "ζ = 1/2": [34, 35, 46, 46, 55, 55, 58, 58, 64, 65, 67, 67, 69, 69, 71, 71, 71, 71, 72, 72, "…", 364, 372, 372, 391, 391, 392, 392]}, "(0, 0, ζ)": {"ζ = 0": [0, 0, 0, 48, 50, 53, 55, 57, 60, 61, 64, 64, 65, 68, 68, 69, 70, "…", 381, 391, 391, 392, 402], "ζ = 1/4*": [19, 25, 31, 49, 50, 53, 54, 55, 58, 60, 63, 66, 68, 68, 69, "…", 377, 391, 392, 395, 402], "ζ = 1/2": [36, 36, 44, 44, 52, 52, 55, 55, 61, 61, 63, 63, 67, 67, 69, 69, 70, 70, 71, 71, 71, "…", 373, 373, 392, 392, 400, 400]}}, "density_of_states": {"bin_width_cm-1": 25, "percent_of_modes": [0, 4, 15, 13, 8, 11, 11, 6, 6, 4, 4, 0, 4, 7, 3, 4, 0]}, "mean_frequency_cm-1": 173, "mean_frequency_by_element_cm-1": {"Ba": 83, "Fe": 218, "Sb": 112, "S": 212}, "debye_temperature_of_the_mean_frequency_K": 332, "widest_gap_cm-1": 26, "branch_groups": [{"branches": 44, "range_cm-1": [0, 129], "kinetic_energy_percent": {"Ba": 51, "Sb": 21, "S": 18, "Fe": 10}}, {"branches": 36, "range_cm-1": [136, 221], "kinetic_energy_percent": {"S": 85}}, {"branches": 8, "range_cm-1": [229, 283], "kinetic_energy_percent": {"S": 85, "Sb": 13}}, {"branches": 4, "range_cm-1": [309, 324], "kinetic_energy_percent": {"S": 82, "Sb": 14}}, {"branches": 8, "range_cm-1": [331, 347], "kinetic_energy_percent": {"S": 80, "Fe": 19}}, {"branches": 4, "range_cm-1": [363, 381], "kinetic_energy_percent": {"S": 64, "Fe": 35}}, {"branches": 4, "range_cm-1": [391, 402], "kinetic_energy_percent": {"S": 60, "Fe": 39}}], "zero_point_energy_meV_per_atom": 32.2, "vibrational_free_energy_meV_per_atom": {"50 K": 31, "100 K": 27, "200 K": 6, "298 K": -25, "600 K": -164, "1000 K": -407}, "vibrational_entropy_J_per_K_mol_atoms": {"50 K": 4.7, "100 K": 13.0, "200 K": 26.1, "298 K": 35.0, "600 K": 51.7, "1000 K": 64.3}, "isochoric_heat_capacity_J_per_K_mol_atoms": {"50 K": 8.3, "100 K": 15.7, "200 K": 21.4, "298 K": 23.2, "600 K": 24.5, "1000 K": 24.8}, "isochoric_specific_heat_at_298_K_J_per_g_K": 0.34, "mean_on_site_force_constant_N_per_m": {"Ba": 63, "Fe": 206, "Sb": 135, "S": 101}, "rms_displacement_along_one_axis_at_298_K_Å": {"Ba": 0.109, "Fe": 0.101, "Sb": 0.111, "S": 0.112}, "rms_displacement_along_one_axis_at_0_K_Å": {"Ba": 0.041, "Fe": 0.046, "Sb": 0.042, "S": 0.056}, "rms_displacement_by_axis_at_298_K_Å": {"Ba": {"a": 0.11, "b": 0.102, "c": 0.113}, "Fe": {"a": 0.101, "b": 0.102, "c": 0.1}, "Sb": {"a": 0.107, "b": 0.115, "c": 0.111}, "S": {"a": 0.111, "b": 0.112, "c": 0.113}}}, "ground_state": {"method": "r²SCAN+rVV10", "program": "dft", "energy_above_hull_meV_per_atom": 0, "magnetic_order": "antiferromagnetic"}, "notes_on_the_results": {"notes": ["The zone's boundary is listed only where a wave doubles the cell. The softest mode there has 44% of its kinetic energy on Ba, 25% on S and 23% on Sb, and moves the atoms mostly along b.", "The forces are those of its calculated antiferromagnetic order at 0 K."]}, "run_times": {"this_property": ["r²SCAN+rVV10 single point, 185 runs (spin-polarised): from 59 s to 4.1 min (both of those: 72 atoms, 16 k-points) on 16 vCPUs (AMD EPYC), summing to 6.4 h.", "r²SCAN+rVV10 single point, 302 runs (144 atoms, 8 k-points, spin-polarised): 82 s to 2.8 min each on 32 vCPUs (AMD EPYC), summing to 9.9 h.", "PBEsol+U single point, 2 runs (72 atoms, spin-polarised): 31 s (9 k-points) and 1.9 min (30 k-points) on 16 vCPUs (AMD EPYC).", "PBEsol+U relaxation (72 atoms, 9 k-points, spin-polarised, 7 steps): 2.1 min on 16 vCPUs (AMD EPYC).", "PBEsol+U single point with band energies, 3 runs (72 atoms, 30 k-points, spin-polarised): from 2.1 min (bands at 15 k-points) to 5.3 min (bands at 49 k-points) on 16 vCPUs (AMD EPYC), summing to 10 min.", "PBEsol+U DFPT permittivity and Born charges with their ground state (72 atoms, 18 k-points, spin-polarised): 6.2 h on 32 vCPUs (Intel Xeon).", "phonopy, phonon spectrum and thermal properties from given force constants (36 atoms): 16 s on 4 vCPUs (AMD EPYC).", "phonopy, phonon density of states from given force constants (36 atoms): 5 s on 4 vCPUs (AMD EPYC).", "phonopy, phonon dispersion from given force constants (36 atoms): 2 s on 4 vCPUs (AMD EPYC).", "Together these used 620 vCPU-hours."]}}